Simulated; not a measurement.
{"formula": "NaGe3P3", "space_group": "Pmc2_1", "property": "second-order optical susceptibility", "method": {"name": "r²SCAN perturbation theory to third order, for the electrons at low frequency with the ions held", "program": "The DFT code, with our own scripts for the figures over directions", "known_error": "In our tests on CdTe, ZnGeP₂, GaAs and ZnO, whose gaps in r²SCAN are under 1.5 eV, the largest entries were 1.2, 1.2, 1.35 and 3.2 times those measured with infrared light (ZnO's by Zu et al., arXiv:2304.14532), and a smaller entry was far rougher."}, "notes": ["The response has local fields but no excitons, and keeps r²SCAN's own gap, which is about 1.6 eV on its k-mesh, though a mesh can miss the band edges.", "d is half of χ⁽²⁾, in Voigt's notation with x, y and z along a, b and c. Symmetry, and Kleinman's at low frequency, gives the entries that aren't listed, and all change sign in the inverted crystal.", "A powder's d is Kurtz and Perry's root mean square over orientations, which ignores phase matching. The largest d is a size, without its sign.", "Miller's ratio is the powder's d over the cube of the mean linear susceptibility.", "The remaining notes are on the crystal's structure and ground state.", "The gap in r²SCAN is typically 20 to 30% too narrow, by our tests."], "structure": {"cell": {"a": 3.63, "b": 8.412, "c": 10.444}, "sites": [["Na", "2a", 0, 0.1345, 0], ["Ge", "2a", 0, 0.2053, 0.2854], ["Ge", "2a", 0, 0.502, 0.8508], ["Ge", "2b", 0.5, 0.317, 0.5853], ["P", "2a", 0, 0.2725, 0.7209], ["P", "2b", 0.5, 0.129, 0.4226], ["P", "2b", 0.5, 0.434, 0.9875]], "relaxed_in": "r²SCAN", "starting_structure": "a measured one from the Crystallography Open Database"}, "values": {"powder_d_pm_per_V": 13.0, "largest_d_with_pump_and_harmonic_polarised_alike_pm_per_V": 27.1, "light_polarised_for_that_d": "along c", "d_pm_per_V": {"d33": -27.1, "d32": 9.36, "d31": -6.2}, "refractive_indices_for_light_polarised": {"along a": 3.169, "along b": 2.577, "along c": 2.92}, "miller_ratio_pm_per_V": 0.032}, "ground_state": {"method": "r²SCAN", "program": "dft", "energy_above_hull_meV_per_atom": 0, "magnetic_order": "none"}, "run_times": {"this_property": ["r²SCAN DFPT Raman tensors and χ⁽²⁾ with their ground state (14 atoms, 63 k-points, 390-point k-mesh for the density and further k-points of its own for the field's response): 7.6 min on 16 vCPUs (Intel Xeon)."]}}